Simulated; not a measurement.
{"formula": "La3Si2", "space_group": "P4/mbm", "property": "relaxed structure and ground state", "method": {"name": "PBE", "program": "VASP 6.6.1", "in_general": "The crystal is relaxed with density functional theory in VASP, a plane-wave PAW code, using PBE, a GGA functional, with spin. DFT starts from a learned potential's guess (PET-MAD or PET-OMat) where that lies near the starting structure, and from the starting structure too where the guess goes far. A few collinear magnetic orders are tried wherever a moment survives, and the relaxation keeps the starting symmetry unless such an order lowers it. All this is at 0 K, for perfectly ordered crystals, without zero-point energy, spin–orbit coupling, a Hubbard U or long-range dispersion forces. VASP gives the energies, forces and stresses, and our own optimiser moves the atoms and the cell, with the stress corrected for the finite cutoff."}, "structure": {"cell": {"a": 7.93, "c": 4.446}, "sites": [["La", "2a", 0, 0, 0], ["La", "4h", 0.1763, 0.6763, 0.5], ["Si", "4g", 0.3908, 0.8908, 0]], "relaxed_in": "PBE", "starting_structure": "a calculated one from the Materials Project", "before_relaxation": {"space_group": "P4/mbm", "cell": {"a": 7.956, "c": 4.459}, "sites": [["La", "2a", 0, 0, 0], ["La", "4h", 0.1759, 0.6759, 0.5], ["Si", "4g", 0.391, 0.891, 0]]}}, "values": {"volume_Å3_per_atom": 27.96, "density_g_per_cm3": 5.62, "formation_energy_eV_per_atom": -0.632, "band_gap_eV": 0.0, "magnetic_order": "none"}, "notes_on_the_results": {"notes": ["Relaxed La₃Si₂: space group P4/mbm, 10 atoms in the primitive cell, 27.96 Å³ per atom, 5.62 g/cm³", "Neighbours: La1 has 4 Si at 3.22 Å and 8 La at 3.67 Å. La2 has 6 Si (4 at 3.22 and 2 at 3.28 Å) and 5 La (4 at 3.67 and 1 at 3.95 Å). Si has 1 Si at 2.45 Å and 8 La (6 at 3.22 and 2 at 3.28 Å).", "Formation energy: −0.632 eV per atom, from double hcp La (space group P6_3/mmc) and Si (space group Fd-3m).", "Magnetism: no moments. No lower state came from starting with parallel or opposed spins.", "Band gap (PBE): none, so it is a metal. The density of states at the Fermi level, averaged over about 0.1 eV, is 1.27 per eV per atom."]}, "run_times": {"this_calculation": ["VASP, PBE single point, 8 runs (10 atoms): from 40 s (108 k-points, light settings) to 1.7 min (80 k-points, spin-polarised, light settings) on 16 vCPUs, summing to 9.4 min.", "VASP, PBE single point, 3 runs (20 atoms, 54 k-points, spin-polarised, light settings): 2.5 to 4.2 min each on 32 vCPUs, summing to 9.6 min.", "The learned potential PET-OMat, finite-difference Hessian to precondition DFT's relaxation (10 atoms): 9 s on 4 vCPUs (AMD EPYC).", "VASP, PBE relaxation (10 atoms, 72 k-points, 3 steps): 1.9 min on 16 vCPUs (AMD EPYC).", "VASP, PBE single point with band energies (10 atoms, 160 k-points, bands at 54 k-points): 2.9 min on 16 vCPUs (Intel Xeon).", "Together these used 8.9 vCPU-hours."]}}